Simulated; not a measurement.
{"formula": "Mg2Rh2Al", "space_group": "P4/mbm", "property": "plasma frequency and Fermi velocity", "method": {"name": "r²SCAN", "program": "The DFT code and BoltzTraP2 26.3.1", "known_error": "In our tests on 28 metals, its plasma frequencies missed the measured ones by 13% in the median and were mostly too high, most of all in the magnets Fe and FeSn, at 1.7 and 2.6 times the measured."}, "notes": ["BoltzTraP2 interpolated the bands from 315 irreducible k-points. The sums over the Fermi surface are at 300 K, without spin–orbit coupling. The plasma frequency is Drude's, unscreened. All electrons are taken to have one mean free path λ, which isn't calculated. Correlations that make electrons heavier are left out."], "structure": {"cell": {"a": 6.301, "c": 4.121}, "sites": [["Mg", "4g", 0.1639, 0.6639, 0], ["Rh", "4h", 0.3558, 0.8558, 0.5], ["Al", "2b", 0, 0, 0.5]], "relaxed_in": "r²SCAN", "starting_structure": "a calculated one from the Alexandria database"}, "values": {"plasma_frequency_eV": 4.32, "rms_fermi_velocity_1e5_m_per_s": 7.13, "resistivity_times_mean_free_path_1e-16_ohm_m2": 20.8, "lowest_plasma_frequency_eV": 2.76, "highest_plasma_frequency_eV": 6.39, "resistivity_times_mean_free_path_along_best_axis_1e-16_ohm_m2": 10.2, "resistivity_times_mean_free_path_along_worst_axis_1e-16_ohm_m2": 43.2}, "ground_state": {"method": "r²SCAN", "program": "dft", "energy_above_hull_meV_per_atom": 94, "magnetic_order": "none"}, "notes_on_the_results": {"notes": ["The plasma frequency is 2.76 eV in the ab plane and 6.39 along c, with a root mean square of 4.32. On their own k-mesh, these sums have 0.23 states per eV and atom at the Fermi level.", "The resistivity times λ is 43.2 × 10⁻¹⁶ Ω m² in the ab plane and 10.2 along c, with a harmonic mean of 20.8."]}, "run_times": {"this_property": ["r²SCAN single point with band energies (10 atoms, 300 k-points, bands at 58 k-points): 21 s on 4 vCPUs (Intel Xeon).", "r²SCAN single point with band energies, 4 runs (10 atoms, 300 k-points): from 6 s (bands at 135 k-points) to 17 s (bands at 320 k-points) on 16 vCPUs, summing to 42 s.", "BoltzTraP2, band interpolation and Boltzmann transport, 3 runs (10 atoms, 4 bands): from 5 s (135 irreducible k-points) to 7 s (315 irreducible k-points) on 4 vCPUs (AMD EPYC), summing to 18 s.", "Together these used 14 vCPU-minutes."]}}